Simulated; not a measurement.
{"formula": "MgAl2C2", "space_group": "P-3m1", "property": "point defect", "of": {"defect": "Sc on Mg's site"}, "method": {"name": "r²SCAN supercell at one k-point, searched from several starting structures in PBEsol, corrected for its size, and set against HSE06's band edges", "program": "VASP 6.6.1, with our DFT code for the band edges and the permittivity, and pydefect 0.10.1 for the correction", "known_error": "Twenty donors' levels were 0.15 eV from measured ones on average, but the seven deeper than 0.1 eV were 0.4 off and the worst 1.4; formation energies were 0.5 eV off for Schottky and Frenkel pairs, nearly all in halides, and a like calculation of neutral oxygen vacancies was 0.8 eV off."}, "notes": ["Charges from +1 to −3 were calculated, in a supercell of 90 atoms whose images lie 10.1 Å apart. There, at one mean-value k-point, away from Γ, VASP relaxed 20 defect structures with PBEsol, and then, with r²SCAN, the best at each charge that the defect held. A relaxation stops, often at its first step in the second functional, once it is predicted to gain under 4 meV more in the first or 8 meV in the second, and that gain is counted. One that runs out of steps may have up to 50 meV left. The size correction (after Kumagai and Oba) uses a static permittivity of 15 to 30 by axis.", "Aligned by the mean electrostatic potential, HSE06's valence-band top lies 0.42 eV below r²SCAN's, and its conduction-band bottom 0.04 eV below r²SCAN's, whose gap is 2.12 eV with the supercell's settings. Unless it is said below, a deep level stays put while those edges move, so its depth changes by that edge's shift.", "Where Sc has a partly filled d or f shell, its levels are less sure, since r²SCAN misplaces such a shell.", "The remaining notes are on the crystal's structure and ground state.", "The gap in r²SCAN is typically 20 to 30% too narrow, by our tests."], "caution": "Some of these results are doubtful; see the notes after them.", "structure": {"cell": {"a": 3.373, "c": 5.785}, "sites": [["Mg", "1a", 0, 0, 0], ["Al", "2d", "1/3", "2/3", 0.3506], ["C", "2d", "1/3", "2/3", 0.7296]], "relaxed_in": "r²SCAN", "starting_structure": "a measured one from the Crystallography Open Database"}, "values": {"host_band_gap_eV": 2.49, "stable_charges": [1, 0], "further_charges_may_be_stable": true, "transition_levels": [{"charges": "+1/0", "above_valence_band_eV": 1.84, "below_conduction_band_eV": 0.66, "kind": "electron localised at the defect"}], "formation_energy_with_fermi_level_at_valence_band_top_eV": {"+1": -0.66, "0": 1.18, "-1": 4.12}, "formation_energy_with_fermi_level_in_mid_gap_eV": 0.59, "growth_for_these_energies": {"favours_the_defect": "most", "chemical_potentials_from_elements_at_0_K_eV": {"Sc": -2.02, "Mg": 0.0}, "in_equilibrium_with": ["elemental Mg", "solid ScAl₃C₃ from the Materials Project"]}, "unpaired_electrons": {"+1": 0, "0": 1}, "capture_of_a_carrier": {"charge_before": 0, "captures": "hole", "zero_phonon_line_eV": 1.84, "relaxation_energy_eV": 0.31, "mean_phonon_energy_meV": 74, "huang_rhys_factor": 4.2, "classical_barrier_to_nonradiative_capture_eV": 1.84, "emission_peak_if_radiative_eV": 1.52, "emission_width_at_300_K_eV": 0.38}}, "ground_state": {"method": "r²SCAN", "program": "our DFT code", "energy_above_hull_meV_per_atom": 0, "magnetic_order": "none"}, "notes_on_the_results": {"notes": ["At the level (+1/0) the electron is localised on a single Sc (one with 6 C neighbours). Its energy is taken from the orbital that it fills, in the distorted cell with that orbital empty, since r²SCAN would spread it out, and moves with the conduction-band bottom from r²SCAN to HSE06. It isn't known whether the defect can turn negative, since no starting structure put a second electron into the first one's distortion.", "At a charge of +1, it has 6 C at 2.46 Å and 6 Al at 2.84 Å, where Mg had 6 C at 2.50 Å and 6 Al at 2.81 Å. At a charge of 0 the defect has the localised electron. 77% of its orbital is on one Sc. The Sc's 6 bonds to C, of 2.46 Å, lengthen by between 0.03 and 0.06 Å.", "At a charge of 0 the defect can capture a hole from the valence-band top, which frees 1.84 eV. The atoms then move, by 0.7 amu^½ Å in mass-weighted distance, and give 0.31 eV to phonons, so the emission peaks at 1.52 eV. Of that relaxation, 0.15 eV is the correction for the cell's size, mostly for the ions' polarisation beyond it. The motion and its forces are only those within the cell. By the forces that set off that motion, the phonons' mean energy is 74 meV, and so the Huang–Rhys factor is 4.2. That makes the band 0.36 eV wide at half its height in the cold, and 0.38 eV at 300 K. The two states' parabolas cross 1.8 eV up, which is the classical barrier to capture without light. Any error in HSE06's gap passes into these energies. Stiff modes rule the phonons' mean energy, so the Huang–Rhys factor is a lower bound. In our tests in GaN, this method's emission peaks were 0.15 to 0.9 eV too low.", "With the Fermi level less than 0.66 eV above the valence-band top its energy is below zero, so it would form until it had pushed the Fermi level back.", "Only the nearest neighbours are listed, so longer bonds may be left out. HSE06 often makes so wide a gap too narrow, by a few tenths of an eV or, in the widest, by over 2 eV, so levels may lie further from one edge or both than is given, and one just inside the true gap may be missed. The edges' error also passes into the formation energies of charged states, and of those with a shallow or localised carrier."]}, "run_times": {"this_property": ["Our DFT code, r²SCAN single point (5 atoms, 196 k-points): 5 s on 4 vCPUs (AMD EPYC).", "Our DFT code, HSE06 single point with band energies (5 atoms, 196 k-points, bands at 3 k-points): 16 s on 16 vCPUs (AMD EPYC).", "Our DFT code, r²SCAN single point with band energies (5 atoms, 375 k-points, bands at 4 k-points): 3 s on 4 vCPUs (Intel Xeon 6975P-C).", "Our DFT code, r²SCAN DFPT Γ-point phonons, permittivity and Born charges with their ground state (5 atoms, 196 k-points, further k-points of its own for the field's response): 10 s on 4 vCPUs (AMD EPYC 9R45).", "pydefect, finite-size charge corrections, 31 runs: 1 to 6 s each on 4 vCPUs (AMD EPYC), summing to 1.7 min.", "Its runs, timed or not, include those on the perfect crystal, and any on an element, but not those behind its hull of competing phases."]}}